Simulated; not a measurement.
{"formula": "EuIn", "space_group": "P4/mmm", "property": "optical response and colour of a metal", "method": {"name": "r²SCAN", "program": "dft", "known_error": "In our tests on 21 metals, its reflectance near 633 nm missed the measured one by 4 percentage points in the median, but by 19 to 28 in copper, TiN and AuAl₂, and in an earlier test by 38 in VN."}, "notes": ["The spectrum is that of independent particles, without local fields or spin–orbit coupling. The free electrons' damping isn't calculated, but taken as 0.1 eV. The transitions between bands are smeared by 0.1 eV, and their lifetimes, which would smooth peaks and dips, are left out.", "A reflectance is a flat surface's at normal incidence, and the colour is that of its mirror reflection in daylight. They and ε are means over polarisations. The film is free-standing and has that mean ε, and the sunlight is AM1.5G. The sphere is far smaller than the wavelength, and a value for a range is a mean over photon energy. The dip is the lowest clear local minimum from 390 to 750 nm, and its place is only rough.", "These are the figures of the magnetic order that is given, and can change much with that order. The plasma energy and colour can be far off if the moments are false. r²SCAN misplaces the f levels of Eu, so the transitions from or to them are unreliable.", "The lowest plasmon is taken as the first energy at which ε₁ rises through zero with an ε₂ under 2, or under 5 if that zero is sharp. The strongest peak of energy loss can lie far higher. Over 8 eV ε₁ often grazes zero, so the plasmon can be many eV wide, and another zero could have counted. Its energy hasn't been tested against measurement.", "The remaining notes are on the crystal's structure and ground state.", "r²SCAN puts Eu's filled 4f levels too high, which narrows the gap of a compound of divalent Eu or closes it, and its volume can be 5% too small.", "r²SCAN can choose the wrong magnetic order in a metal."], "structure": {"cell": {"a": 3.967, "c": 3.884}, "sites": [["Eu", "1a", 0, 0, 0], ["In", "1d", 0.5, 0.5, 0.5]], "relaxed_in": "r²SCAN", "starting_structure": "a calculated one from the Materials Project"}, "values": {"unscreened_plasma_energy_of_free_electrons_eV": 4.23, "least_unscreened_plasma_energy_over_polarisations_eV": 4.14, "lowest_plasmon_eV": 10.53, "interband_onset_eV": null, "reflectance_percent": {"450 nm": 66, "550 nm": 58, "633 nm": 54, "650 nm": 53}, "permittivity_at_633_nm": {"ε1": 1.8, "ε2": 23}, "dip_in_reflectance": {"wavelength_nm": 740, "reflectance_percent": 47}, "interband_ε2": {"0.5 eV": 28, "0.75 eV": 37, "1 eV": 23, "1.25 eV": 16, "1.5 eV": 16, "2 eV": 23, "3 eV": 7.1, "5 eV": 4.3}, "colour_CIELAB": {"L*": 81, "a*": 0, "b*": -6, "C*": 6}, "sunlight_absorbed_by_an_opaque_piece_percent": 41, "daylight_through_a_10_nm_film_percent": 21, "absorption_of_a_small_sphere_in_water_um2_per_um3": {"400 to 700 nm": 16, "700 to 1350 nm": 7.5}, "mean_interband_ε2_from_800_to_2500_nm": 25}, "ground_state": {"method": "r²SCAN", "program": "dft", "energy_above_hull_meV_per_atom": 15, "magnetic_order": "antiferromagnetic"}, "notes_on_the_results": {"notes": ["The free electrons' plasma energy is 4.23 eV (4.1 across c and 4.4 along c). The mean ε₁ first rises through zero at 1.48 eV, but with an ε₂ of 17 that is too damped to count as a plasmon. The lowest zero that is sharp, or has little loss, is the plasmon at 10.53 eV.", "Up to 8 eV, the mean ε₂ of the transitions between bands has local peaks of 41 at 0.7 eV and 22 at 2.0 eV. It is already over 1 at 0.3 eV, the lowest energy that is looked at, so no onset is given. A clear window, in which it stays under 1 just above the plasmon, is looked for only where the plasmon lies under 5 eV.", "At 633 nm, depending on the polarisation, it reflects 54% across c and 56% along c, a contrast of 2 points.", "The absorption of a small sphere of it in water has no strong, clear peak between 0.5 and 5 eV, but rises to 98 μm² per μm³ by 5 eV. The sphere's plasmon needs ε₁ near −3.5 and a small ε₂.", "The remaining notes are on the crystal's structure and ground state.", "The crystal's structure is within 0.1 Å of space group Pm-3m.", "The crystal lies 15 meV per atom above another structure of this formula, one built by analogy with a form of CaIn, in space group I4/mmm.", "The starting and relaxed structures are both distorted forms of one more symmetric crystal, but about different axes of it. The given structure, and any values by direction, are those of one domain of that distortion. A mixture of domains, or warmth, could average the distortion out."]}, "run_times": {"this_property": ["r²SCAN single point with independent-particle optics (4 atoms, 1,728 k-points, 58 empty bands, spin-polarised): 36 min on 4 vCPUs (AMD EPYC)."]}}